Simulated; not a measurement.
{"formula": "Cs2TiCl6", "space_group": "Fm-3m", "property": "large polarons", "method": {"name": "r²SCAN+rVV10, by Fröhlich's model and Feynman's solution of it, from the band masses, the Born charges and the vibrations at Γ, with the response to a field in r²SCAN", "program": "dft", "known_error": "In our tests on six simple semiconductors and halides, the electrons' coupling lay within 20% of the value that follows from measurements in five (listed by Devreese, arXiv:cond-mat/0004497) and was half of it in CuCl (whose measured phonon we took from memory), and holes, edges of d or f bands and compounds of Pb, Bi or Po weren't tested."}, "notes": ["Masses are in electron masses, at the polar phonons' energy from each band edge, and α is the Fröhlich coupling. The model leaves out short-range forces, which can trap a carrier whatever its α.", "The remaining notes are on the crystal's structure and ground state.", "The gap of a halide in r²SCAN+rVV10 is typically 25 to 35% too narrow, by our tests."], "caution": "Some of these results are doubtful; see the notes after them.", "structure": {"cell": {"a": 10.149}, "sites": [["Cs", "8c", 0.25, 0.25, 0.25], ["Ti", "4a", 0, 0, 0], ["Cl", "24e", 0.2318, 0, 0]], "relaxed_in": "r²SCAN+rVV10", "starting_structure": "a measured one from the Crystallography Open Database"}, "values": {"electron_frohlich_coupling": 6.04, "electron_polaron_binding_meV": null, "electron_polaron_mass_m_e": null, "hole_frohlich_coupling": 5.48, "hole_polaron_binding_meV": 161, "hole_polaron_mass_m_e": null, "mean_longitudinal_polar_phonon_meV": 27}, "ground_state": {"method": "r²SCAN+rVV10", "program": "dft", "energy_above_hull_meV_per_atom": 0, "magnetic_order": "none"}, "notes_on_the_results": {"notes": ["ε∞ is 3.17 and ε₀ is 5.82, and 1/ε∞ − 1/ε₀, as a mean over directions, is 0.144. The longitudinal polar modes that screen most lie between 11 and 47 meV. One mean stands for them only roughly.", "Electrons, at X: the conductivity mass is 2.9, and α uses ⟨√m⟩² = 3.2. Summed over the polar modes, α is 6.04, and with a mean phonon of 27 meV the length √(ħ/2mω) is 6.7 Å. The polaron is bound by 183 meV, and its mass is 34. With the band's anisotropy, the coupling is taken to add to the polaron's mass as α = 6.75 would in a round band. By direction and band, the masses run from about 2.1 to 8.4 or more, so one mass stands for them only roughly. The polaron's binding and mass count as no value, since so strongly coupled a carrier may well trap itself and hop, which a large polaron's model doesn't describe.", "Holes, at Γ: the conductivity mass is 2.2, and α uses ⟨√m⟩² = 2.6, over 3 bands. Summed over the polar modes, α is 5.48, and with a mean phonon of 27 meV the length √(ħ/2mω) is 7.4 Å. The polaron is bound by 161 meV, and its mass is 14. With the band's anisotropy, the coupling is taken to add to the polaron's mass as α = 5.88 would in a round band. The bands' mixing, which is left out, would make the polaron heavier. By direction and band, the masses run from about 1.3 to 23 or more, so one mass stands for them only roughly. The polaron's mass counts as no value, since at so strong a coupling it rises steeply with any error in α, and the carrier may trap itself. At X the valence bands are within 0.03 eV of this edge, which a parabola with that conductivity mass wouldn't be, so the holes' values are rough."]}, "run_times": {"this_property": ["r²SCAN+rVV10 finite-difference Γ-point phonons with their ground state (9 atoms, 4×4×4 k-mesh): 13 s on 16 vCPUs (AMD EPYC).", "r²SCAN DFPT permittivity and Born charges with their ground state (9 atoms, 4×4×4 k-mesh, further k-points of its own for the field's response): 17 s on 4 vCPUs (AMD EPYC).", "r²SCAN+rVV10 single point with band energies, 2 runs (9 atoms, 4×4×4 k-mesh): 12 s (bands at 49 k-points) and 13 s (bands at 56 k-points) on 4 vCPUs (AMD EPYC).", "Together these used 6.3 vCPU-minutes."]}}